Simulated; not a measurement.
{"formula": "W5N6", "space_group": "P6_3/mcm", "property": "pair of antisites", "of": {"defect": "N and W on each other's sites", "ends_as": "another defect, in which an exchanged atom lies far from the site that it was given", "charge": 0}, "method": {"name": "r²SCAN supercell, relaxed in a fixed cell", "program": "dft", "known_error": "It wasn't checked against measurement; in our tests larger cells changed it by up to 0.52 eV, and may change it by more where the two atoms aren't neighbours or leave their sites."}, "notes": ["Two nearby atoms of unlike elements, from among N and W, were exchanged in a supercell of 88 atoms that repeats every 9.8 Å, and all atoms were relaxed in the fixed cell.", "An element's sites are numbered in the order in which the structure lists them.", "The values leave out spin–orbit coupling."], "caution": "Some of these results are doubtful; see the notes after them.", "structure": {"cell": {"a": 4.876, "c": 11.231}, "sites": [["W", "2a", 0, 0, 0.25], ["W", "4c", "1/3", "2/3", 0.25], ["W", "4d", "1/3", "2/3", 0], ["N", "12k", 0.3331, 0, 0.1311]], "relaxed_in": "r²SCAN", "starting_structure": "a calculated one from the Open Quantum Materials Database"}, "values": {"energy_to_exchange_two_nearby_atoms_eV": 7.04}, "ground_state": {"method": "r²SCAN", "program": "dft", "energy_above_hull_meV_per_atom": 10, "magnetic_order": "none"}, "notes_on_the_results": {"notes": ["The cheapest pair that stays exchanged is N–W3 (3.57 Å), whose exchange takes 7.04 eV.", "The exchanged W ends 2.2 Å and the exchanged N ends 1.6 Å from the site that it was given, so the energy is that of what the swap turns into, and not of a plain pair of antisites. The distances that shorten by 0.4 Å or more, to under 3.6 Å, are 1 N–W from 2.82 to 1.86 Å, 1 W–W from 4.54 to 2.77 Å, 1 W–W from 3.57 to 2.77 Å, 2 W–W from 4.56 to 2.91 Å, 1 N–N from 2.19 to 1.31 Å, 2 N–W from 3.36 to 2.18 Å and 15 more, which may include new bonds. In all, 1 N and 1 W move by 1.6 to 2.2 Å.", "It has a moment of 0.81 μB.", "A learned potential (PET-OMat) gave DFT its first guesses, and found no other low minimum by pushing the atoms around this pair, leaving aside any in which it goes back. Also relaxed: N–W1 (2.10 Å) from a pushed guess, 1.05 eV higher; N–W1 (2.10 Å) from its first guess, 1.34 eV higher. Part of that comparison is only on the relaxation's coarser k-points. N–W3 (2.19 Å) doesn't count, since on relaxing one of the two atoms goes back to its own site. But the exchange of N–W3 (2.19 Å) then leaves another defect, with an atom of W 2.8 Å from the nearest W site. That takes only about 2.2 eV, on the relaxation's k-points and with no further check, so the crystal may disorder more easily than its swap suggests. A further pair was relaxed only with that potential, which puts N–W2 (2.10 Å) higher, though it can misrank them. The relaxation kept any symmetry that the pair has, which may be all that stops its atoms from going back."]}, "run_times": {"this_property": ["The learned potential PET-OMat, relaxations of a supercell with an antisite pair, 2 runs (88 atoms): 53 s (3 defect positions) and 2.3 min (1 defect position) on 16 vCPUs (AMD EPYC).", "r²SCAN relaxation in a fixed cell, 7 runs (88 atoms, 3×3×3 k-mesh): from 65 s (5 steps) to 13 min (22 steps) on 16 vCPUs, summing to 33 min.", "r²SCAN single point, 9 runs (88 atoms): from 2.7 min (3×3×3 k-mesh, spin-polarised) to 26 min (180 k-points, spin-polarised) on 16 vCPUs (Intel Xeon), summing to 71 min.", "r²SCAN single point, 2 runs (22 atoms): 5 s (108 k-points) and 31 s (720 k-points) on 4 vCPUs.", "Together these used 29 vCPU-hours.", "Its runs, timed or not, include those on the perfect crystal."]}}